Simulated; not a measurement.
{"formula": "C4H8CdO6", "space_group": "P2_1/c", "property": "relaxed structure and formation energy", "method": {"name": "r²SCAN+rVV10", "program": "dft", "known_error": "On molecular and organic crystals with hydrogen in our tests, none with a Hubbard U, it put 14 formation energies 0.1 eV per atom below their measured enthalpies, and made volumes 5% too small, on average. Its competing phases and elements may have used any of our builds. Put on one zero, their energies agreed within 0.13 meV per atom in nine of ten, but about one magnetic run in fifty ended in another state."}, "notes": ["The hull is built from a list of measured and predicted phases of these elements, in the same method. Most of those were relaxed by a learned potential and then loosely by DFT, which in a few left the potential's cell as it was.", "The formation energy leaves out zero-point energy, which matters with so much hydrogen.", "An organic compound can lie far above the hull and still keep, since its bonds change only over high barriers.", "The groups are judged by their atoms' distances, and leave out bonds to metals.", "A label such as H1 counts that element's sites, in the structure's order.", "The formation energy is relative to hcp Cd, H₂ molecules, graphite and O₂ molecules.", "Another structure of this formula may hold other molecules, as an isomer does, and then isn't a form of the same compound.", "The gap in r²SCAN+rVV10 is typically 20 to 30% too narrow, by our tests."], "caution": "Some of these results are doubtful; see the notes after them.", "values": {"formation_energy_eV_per_atom": -0.88, "energy_above_hull_meV_per_atom": 70, "cohesive_energy_eV_per_atom": 4.46, "band_gap_eV": 5.05, "gap_is_direct": true, "least_direct_gap_eV": 5.05, "density_g_per_cm3": 2.64, "volume_Å3_per_atom": 8.77, "magnetic_order": "none", "covalent_groups_of_non_metals_per_formula_unit": {"C4H4O4": 1, "H2O": 2}, "dimensions_of_bonding": 2, "is_polar": false, "nearest_neighbours_Å": {"H–O": 0.97, "H–C": 1.09, "C–O": 1.25, "Cd–O": 2.25}, "neighbours": {"Cd": "7 O at 2.25 to 2.53 Å", "H1, H4, H5 and H6": "1 C at 1.09 Å", "H2 and H8": "1 O at 0.97 to 0.98 Å, facing 1 O at 1.91 to 1.94 Å (O–H···O 153 to 166°)", "H3 and H7": "1 O at 0.98 to 1.00 Å, facing 1 O at 1.66 to 1.67 Å (O–H···O 167 to 175°)", "C1 and C4": "2 O at 1.25 to 1.28 Å (120 to 121° apart) and 1 C at 1.51 Å", "C2 and C3": "2 H at 1.09 Å (105° apart) and 2 C at 1.51 to 1.52 Å (C–C–C 114°)", "O1": "1 C at 1.28 Å and 2 Cd at 2.25 and 2.43 Å", "O2, O4 and O5": "1 C at 1.25 to 1.27 Å and 1 Cd at 2.30 to 2.53 Å (C–O–Cd 86 to 97°)", "O3 and O6": "2 H at 0.97 to 1.00 Å (104 to 107° apart) and 1 Cd at 2.33 to 2.34 Å"}, "shortest_distances_of_other_pairs_Å": {"Cd–C": 2.75}, "lowest_mixture_of_other_formulas": [{"formula": "H2O", "space_group": "R-3", "share_of_atoms": 0.553, "formation_energy_eV_per_atom": -1.067, "structure_is_from": "the Materials Project"}, {"formula": "C", "share_of_atoms": 0.184}, {"formula": "CdCO3", "space_group": "R-3c", "share_of_atoms": 0.132, "formation_energy_eV_per_atom": -1.547, "structure_is_from": "the Materials Project"}, {"formula": "Cd(OH)2", "space_group": "Cm", "share_of_atoms": 0.132, "formation_energy_eV_per_atom": -1.19, "structure_is_from": "the Materials Project"}], "energy_above_that_mixture_meV_per_atom": 70}, "measured": ["The calculation began from the structure of COD 8101378 (Fleck et al., Zeitschrift für Kristallographie - New Crystal Structures 215, 619, 2000).", "Measured: volume 9.97 Å³/atom (293 K, diffraction)."], "structure": {"cell": {"a": 7.104, "b": 14.671, "c": 7.925, "beta": 126.21}, "sites": [["Cd", "4e", 0.1012, 0.1971, 0.094], ["H", "4e", 0.0451, 0.5044, 0.199], ["H", "4e", 0.2299, 0.6597, 0.8281], ["H", "4e", 0.2526, 0.5738, 0.7256], ["H", "4e", 0.2638, 0.5687, 0.4076], ["H", "4e", 0.2907, 0.497, 0.0563], ["H", "4e", 0.406, 0.0595, 0.791], ["H", "4e", 0.4475, 0.1923, 0.941], ["H", "4e", 0.5462, 0.21, 0.8107], ["C", "4e", 0.0775, 0.6387, 0.12], ["C", "4e", 0.1856, 0.5523, 0.2444], ["C", "4e", 0.3613, 0.5082, 0.2199], ["C", "4e", 0.4169, 0.0621, 0.1857], ["O", "4e", 0.0293, 0.1915, 0.3345], ["O", "4e", 0.0899, 0.6586, -0.0269], ["O", "4e", 0.2381, 0.6414, 0.7141], ["O", "4e", 0.2755, 0.0398, 0.2258], ["O", "4e", 0.3765, 0.1297, 0.0695], ["O", "4e", 0.4574, 0.2375, 0.8552]], "relaxed_in": "r²SCAN+rVV10", "before_relaxation": {"source": "a measured one from the Crystallography Open Database", "space_group": "P2_1/c", "cell": {"a": 7.123, "b": 15.139, "c": 8.064, "beta": 123.94}, "sites": [["Cd", "4e", 0.0898, 0.1969, 0.0802], ["H", "4e", 0.05, 0.521, 0.189], ["H", "4e", 0.18, 0.648, 0.784], ["H", "4e", 0.206, 0.57, 0.708], ["H", "4e", 0.251, 0.573, 0.384], ["H", "4e", 0.305, 0.5074, 0.088], ["H", "4e", 0.402, 0.0432, 0.777], ["H", "4e", 0.406, 0.192, 0.894], ["H", "4e", 0.493, 0.215, 0.792], ["C", "4e", 0.0996, 0.6472, 0.14], ["C", "4e", 0.1907, 0.5596, 0.2457], ["C", "4e", 0.3676, 0.5177, 0.2208], ["C", "4e", 0.416, 0.0701, 0.1867], ["O", "4e", 0.0071, 0.1966, 0.3125], ["O", "4e", 0.1252, 0.6706, 0.0052], ["O", "4e", 0.2023, 0.6294, 0.7057], ["O", "4e", 0.2707, 0.0489, 0.2218], ["O", "4e", 0.3845, 0.1354, 0.0774], ["O", "4e", 0.4035, 0.2208, 0.8022]]}}, "notes_on_the_results": {"notes": ["DFT reaches this structure both by itself and after a learned potential has taken the relaxation's first steps. No distortion of lower symmetry was looked for, except any that an order of spins or orbitals brings, so the crystal may be unstable against one.", "The crystal's relaxation moved far from the starting structure.", "Its volume ends 8% smaller than in the measured structure from which it began. The calculation leaves out thermal and zero-point expansion.", "Through its 7 O, Cd shares corners with 2 Cd. That count leaves out C.", "The strongest bonds, judged by their lengths, form layers, and the shortest contact between those is H–O at 1.67 Å. Between atoms other than H it is O–O at 2.67 Å.", "Another structure of this formula, a measured one (COD 2221586) in space group P2_1/c too, lies 3 meV per atom above the crystal, which counts as a tie, and its volume is about 9% larger.", "No moments survive from a start with parallel spins.", "The band gap is direct, at Γ."]}, "run_times": {"relaxation_and_ground_state": ["The learned potential PET-MAD, first guess at the structure, which DFT may not use (76 atoms): 37 s on 4 vCPUs (AMD EPYC).", "r²SCAN+rVV10 single point, 2 runs (76 atoms, 16 k-points, spin-polarised): 13 to 22 s each on 16 vCPUs (AMD EPYC).", "r²SCAN+rVV10 relaxation, 3 runs (76 atoms): from 28 s (8 k-points, 12 steps) to 61 s (16 k-points, 14 steps) on 16 vCPUs (AMD EPYC), summing to 2.0 min.", "r²SCAN+rVV10 single point with band energies, 2 runs (76 atoms, 18 k-points): 13 s (bands at 5 k-points) and 32 s (bands at 57 k-points) on 16 vCPUs (AMD EPYC).", "Together these used 56 vCPU-minutes."]}}